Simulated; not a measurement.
{"formula": "Rb5GaAs2", "space_group": "R-3m", "property": "Bader charges", "method": {"name": "r²SCAN+rVV10, with Bader's analysis of the density", "program": "our DFT code", "known_error": "In our tests on over 100 crystals, our DFT code's and VASP's mean charges of an element differed by 0.01 e in the median, and by about 0.3 e at most, in perchlorates, where our DFT code's match a calculation with all the electrons."}, "notes": ["Sites are numbered by element in the order of the structure's list, and are given only where an element's atoms differ by 0.05 e or more.", "A Bader charge is not an oxidation state: in a salt it's usually smaller, and in an alloy it also counts how the atoms share the space.", "Our own script averages the atoms' charges, and gives any maximum of the density on a bond between two like atoms of a non-metal or metalloid to those atoms.", "Electrons between the atoms, as in an electride, count as an atom's unless the density has a maximum there."], "structure": {"cell": {"a": 5.845, "c": 46.337}, "sites": [["Rb", "3a", 0, 0, 0], ["Rb", "6c", 0, 0, 0.1369], ["Rb", "6c", 0, 0, 0.2508], ["Ga", "3b", 0, 0, 0.5], ["As", "6c", 0, 0, 0.4511]], "relaxed_in": "r²SCAN+rVV10", "starting_structure": "a calculated one from the Alexandria database"}, "values": {"mean_charges_e": {"Rb": 0.5, "Ga": 0.04, "As": -1.26}, "charges_of_unlike_sites_e": {"Rb1": -0.28, "Rb2": 0.72, "Rb3": 0.66}, "mean_basin_volumes_Å3": {"Rb": 61.1, "Ga": 31.0, "As": 60.1}}, "ground_state": {"method": "r²SCAN+rVV10", "program": "our DFT code", "energy_above_hull_meV_per_atom": 133, "magnetic_order": "none"}, "run_times": {"this_property": ["Our DFT code, r²SCAN+rVV10 single point with Bader charges (8 atoms, 242 k-points): 47 s on 4 vCPUs (Intel Xeon)."]}}